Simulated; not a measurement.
{"reaction": "Si(NMe2)3(hmds) → Si(NMe2)3 + hmds", "what": "Loss of hmds from (bis(trimethylsilyl)amino)tris(dimethylamino)silane as a radical, in the gas", "ligands": {"NMe2": "dimethylamido", "hmds": "bis(trimethylsilyl)amido"}, "about": "Each species is calculated as one uncharged molecule in vacuum, in its lowest form found, whatever its form in a real solid, liquid or vapour. Molecules are chosen to fill series, and some have never been made.", "series": ["Loss of hmds from M(NMe2)3(hmds) as a radical, in the gas", "Loss of X from Si(NMe2)3X as a radical, in the gas", "Loss of hmds from Si(hmds)Z3 as a radical, in the gas"], "method": {"program": "The DFT code, in Gaussian basis sets, with all electrons and scalar relativity (X2C).", "structures": "Shapes, conformers and spins were searched with the learned potential OrbMol-v2. The lowest few of each spin were then relaxed in PBE0-D3(BJ), which also gave the harmonic vibrations. That used x2c-TZVPPall on C and H, and the energies' basis on other atoms.", "energies": "Single points on those structures, each with a search for lower electronic states, in x2c-TZVPPall (quadruple zeta from K on) with added diffuse functions, and with no counterpoise correction. Open shells are unrestricted, and so is a singlet where that lowers it. Each species has the spin that is lowest in ωB97M-V, which is the main method. ωB97M(2) is a double hybrid.", "thermal_terms": "An ideal gas at 1 bar, of rigid rotors with PBE0-D3(BJ)'s unscaled harmonic vibrations. The entropy of modes under about 100 cm⁻¹ is damped by Grimme's formula. Only one conformer counts, so entropies and free energies of floppy molecules are rough. All the methods share these terms, and the spin–orbit shift.", "charges_and_bond_orders": "Intrinsic charges and spin populations come from the DFT code's own form of intrinsic atomic orbitals, and bond orders are Wiberg–Mayer indices in similar orbitals.", "spin_orbit_coupling": "Only degenerate radicals' first-order lowering is counted, from their PBE0 orbitals, or for a free atom from the DFT code's built-in PBE atom."}, "check_against_measurements": "This reaction counts as unchecked, as the check had too few cases like it. On 36 measured main-group bond enthalpies (nearly all to H, halogens or alkyls, and none of them to Ga or In), ωB97M-V is off by a mean of 10 kJ/mol (3.1%), and passes the marks that were set beforehand.", "check_of_the_search": "Of 139 random reactions that were searched again, with 2.5 times the effort and other random starts, 0 of 263 species and 2 of 32 saddles came out over 4 kJ/mol lower. The largest fall in a barrier was 41 kJ/mol (13%). The reaction enthalpies moved by a mean of 0.1 kJ/mol (0.04%). That leaves out 1 whose repeat hadn't ended.", "products_less_reactants": {"enthalpy_at_298_K_kJ_per_mol": {"ωB97M-V": 491.3, "PBE0-D3(BJ)": 456.0, "r²SCAN-D4": 434.0, "ωB97M(2)": 483.5}, "agreement": "The 4 values agree on its sign. They span 57 kJ/mol, or 12% of ωB97M-V's.", "its_parts_kJ_per_mol": {"ωB97M-V electronic energy": 504.9, "spin–orbit shift": 0.0, "PBE0-D3(BJ) zero-point energy": -19.7, "heating to 298 K": 6.2}, "PBE0-D3(BJ)_entropy_at_298_K_J_per_mol_K": 271, "ωB97M-V_Gibbs_energy_at_1_bar_kJ_per_mol": {"298 K": 411, "500 K": 358, "700 K": 306}, "D3(BJ)_dispersion's_part_of_PBE0's_value_kJ_per_mol": 62.9}, "the_broken_bond_in_PBE0-D3(BJ)": {"ligand": "hmds", "distances_Å": {"Si–N": 1.738}, "bond_order": 0.81, "relaxed_force_constant_N_per_m": 359, "ligand's_intrinsic_charge_e": -0.37, "ligand's_Bader_charge_e": -0.79, "electronic_energy_to_part_the_unrelaxed_fragments_kJ_per_mol": 510, "their_relaxation_afterwards_kJ_per_mol": {"the rest": -18, "the ligand": -23}}, "ceilings_on_the_rate": {"method": "A rough ceiling, as no path was searched: the equilibrium constant, times the rate at which the two products would rejoin if every collision of hard spheres 5 Å across did so, and at most kT/h. A barrier to rejoining, a change of spin or the need to line up makes the real rate lower, perhaps by powers of ten. It's the forward rate alone, in the high-pressure limit, so a small molecule at a reactor's pressure can be far slower, and a surface far faster. The rates aren't checked against measurements, and an error of 10 kJ/mol changes one 8-fold at 300 °C. The methods share their entropies, whose error can be tenfold too, and isn't in the spread.", "200 °C": {"log10_of_the_rate_per_s": {"ωB97M-V": -30.6, "PBE0-D3(BJ)": -26.7, "r²SCAN-D4": -24.3, "ωB97M(2)": -29.8}, "spread_across_methods_in_powers_of_ten": 6.3, "in_ωB97M-V": {"set_by": "the products' parting", "ΔH_kJ_per_mol": 491, "log10_of_the_prefactor_of_exp(−ΔH/RT)_per_s": 23.5}}, "300 °C": {"log10_of_the_rate_per_s": {"ωB97M-V": -21.3, "PBE0-D3(BJ)": -18.0, "r²SCAN-D4": -16.0, "ωB97M(2)": -20.6}, "spread_across_methods_in_powers_of_ten": 5.2, "in_ωB97M-V": {"set_by": "the products' parting", "ΔH_kJ_per_mol": 490, "log10_of_the_prefactor_of_exp(−ΔH/RT)_per_s": 23.4}}, "400 °C": {"log10_of_the_rate_per_s": {"ωB97M-V": -14.7, "PBE0-D3(BJ)": -12.0, "r²SCAN-D4": -10.3, "ωB97M(2)": -14.1}, "spread_across_methods_in_powers_of_ten": 4.4, "in_ωB97M-V": {"set_by": "the products' parting", "ΔH_kJ_per_mol": 489, "log10_of_the_prefactor_of_exp(−ΔH/RT)_per_s": 23.2}}}, "species": [{"species": "Si(NMe2)3(hmds)", "name": "(bis(trimethylsilyl)amino)tris(dimethylamino)silane", "formula": "C12H36N4Si3", "spin": "singlet", "starts_relaxed": {"by the learned potential": 48, "by DFT, until clearly higher": 2}, "in_PBE0-D3(BJ)": {"bonds_to_the_centre": [{"ligand": "NMe2", "count": 3, "distances_Å": {"Si–N": 1.722}, "bond_order": 0.82, "relaxed_force_constant_N_per_m": 413, "ligand's_intrinsic_charge_e": -0.37}, {"ligand": "hmds", "count": 1, "distances_Å": {"Si–N": 1.738}, "bond_order": 0.81, "relaxed_force_constant_N_per_m": 359, "ligand's_intrinsic_charge_e": -0.37}], "angles_degrees": {"N–Si–N": [104, 106, 108, 110, 114, 116]}, "centre's_charge_e": {"intrinsic": 1.48, "Bader": 3.15}, "dipole_moment_D": 0.59, "highest_filled_level_eV": -5.97, "orbital_gap_eV": 5.68, "zero_point_energy_kJ_per_mol": 1262.2, "entropy_at_298_K_J_per_mol_K": 768, "strongest_harmonic_infrared_bands_[cm⁻¹,km/mol]": [[925, 556], [958, 616], [1024, 348], [2973, 246], [2983, 304]], "atoms_Å": "Si 0.000 0.000 0.000; C -1.493 2.303 0.257; N -1.481 0.866 0.151; C -2.803 0.308 0.084; H -2.067 2.757 -0.564; H -1.950 2.641 1.197; H -0.480 2.703 0.211; H -3.362 0.438 1.021; H -2.761 -0.754 -0.144; H -3.388 0.793 -0.711; C 0.867 1.048 2.433; N 0.961 0.025 1.429; C 2.059 -0.875 1.648; H 1.722 1.741 2.411; H -0.045 1.631 2.308; H 0.835 0.604 3.437; H 2.112 -1.619 0.853; H 1.954 -1.411 2.603; H 3.026 -0.350 1.683; C 0.211 1.452 -2.371; N 0.853 0.863 -1.227; C 2.267 1.128 -1.189; H -0.869 1.323 -2.311; H 0.553 1.012 -3.319; H 0.418 2.530 -2.424; H 2.707 0.743 -0.271; H 2.799 0.675 -2.036; H 2.461 2.209 -1.226; C -1.536 -1.755 -3.048; Si -0.133 -2.331 -1.948; C 1.514 -1.884 -2.716; C -0.134 -4.210 -1.959; N -0.327 -1.674 -0.334; Si -1.001 -2.688 0.938; C 0.154 -4.090 1.406; C -1.337 -1.748 2.523; C -2.656 -3.418 0.411; H -1.585 -0.667 -3.101; H -1.416 -2.135 -4.066; H -2.496 -2.112 -2.668; H 1.559 -0.856 -3.072; H 1.698 -2.544 -3.568; H 2.327 -2.030 -2.002; H -0.148 -4.518 -3.008; H -0.981 -4.685 -1.467; H 0.784 -4.606 -1.519; H -0.226 -4.570 2.312; H 1.155 -3.717 1.627; H 0.239 -4.856 0.636; H -1.846 -0.798 2.362; H -1.983 -2.375 3.146; H -0.422 -1.549 3.080; H -3.469 -2.715 0.604; H -2.702 -3.694 -0.643; H -2.861 -4.318 0.998"}}, {"species": "Si(NMe2)3", "name": "tris(dimethylamido)silicon", "formula": "C6H18N3Si", "spin": "doublet", "⟨S²⟩_in_ωB97M-V": 0.752, "starts_relaxed": {"by the learned potential": 32, "by DFT, until clearly higher": 1}, "in_PBE0-D3(BJ)": {"bonds_to_the_centre": [{"ligand": "NMe2", "count": 3, "distances_Å": {"Si–N": 1.728}, "bond_order": 0.89, "relaxed_force_constant_N_per_m": 370, "ligand's_intrinsic_charge_e": -0.33}], "angles_degrees": {"N–Si–N": [108, 110]}, "centre's_charge_e": {"intrinsic": 1.02, "Bader": 2.32}, "centre's_intrinsic_spin_population": 0.68, "dipole_moment_D": 0.96, "highest_filled_level_eV": -4.45, "orbital_gap_eV": 3.3, "zero_point_energy_kJ_per_mol": 650.1, "entropy_at_298_K_J_per_mol_K": 510, "strongest_harmonic_infrared_bands_[cm⁻¹,km/mol]": [[1016, 439], [1243, 182], [1325, 171], [2982, 630], [3016, 274]], "atoms_Å": "Si 0.000 0.000 0.000; C -2.294 -1.256 -1.024; N -1.234 -1.208 -0.052; C -1.082 -2.426 0.703; H -3.261 -1.434 -0.537; H -2.355 -0.309 -1.560; H -2.146 -2.060 -1.758; H -0.238 -2.343 1.391; H -0.901 -3.293 0.054; H -1.980 -2.638 1.297; C 0.064 0.941 -2.590; N -0.280 1.191 -1.214; C -0.769 2.521 -0.964; H -0.813 1.019 -3.247; H 0.477 -0.064 -2.700; H 0.816 1.653 -2.955; H -0.973 2.652 0.098; H -1.700 2.715 -1.516; H -0.042 3.284 -1.272; C 1.098 1.516 2.009; N -0.021 0.727 1.562; C -1.047 0.552 2.556; H 1.855 1.578 1.225; H 1.572 1.080 2.899; H 0.791 2.539 2.265; H -0.662 0.051 3.454; H -1.862 -0.047 2.151; H -1.459 1.520 2.874"}}, {"species": "hmds", "name": "bis(trimethylsilyl)aminyl radical", "formula": "C6H18NSi2", "smiles": "C[Si](C)(C)[N][Si](C)(C)C", "spin": "doublet", "⟨S²⟩_in_ωB97M-V": 0.754}], "run_times": ["search over shapes, conformers and spins, with the learned potential OrbMol-v2, 3 runs (27 to 55 atoms): 36 to 641 s each on 4 vCPUs (AMD EPYC, Intel Xeon).", "PBE0-D3(BJ) relaxations and vibrations, in the DFT code (55 atoms): 700 s on 32 vCPUs (AMD EPYC).", "single points in four functionals, with PBE0's charges and bond orders, in the DFT code (55 atoms): 373 s on 32 vCPUs (AMD EPYC).", "PBE0-D3(BJ) relaxations and vibrations, in the DFT code (28 atoms): 95 s on 16 vCPUs (AMD EPYC).", "single points in four functionals, with PBE0's charges and bond orders, in the DFT code (28 atoms): 55 s on 16 vCPUs (AMD EPYC).", "PBE0-D3(BJ) relaxations and vibrations, in the DFT code (27 atoms): 251 s on 8 vCPUs (AMD EPYC).", "single points in four functionals, with PBE0's charges and bond orders, in the DFT code (27 atoms): 218 s on 8 vCPUs (AMD EPYC).", "PBE0-D3(BJ) single points of the two unrelaxed fragments, in the DFT code (27 atoms): 16 s on 16 vCPUs (AMD EPYC)."]}